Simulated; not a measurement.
{"formula": "C15H11BrO3S", "space_group": "P-1", "property": "effective masses", "method": {"name": "r²SCAN+rVV10 without spin–orbit coupling or phonons, as the bare bands' conductivity masses, averaged over each edge's carriers at 300 K", "program": "The DFT code and BoltzTraP2 26.3.1"}, "notes": ["A carrier's mass is the harmonic mean over directions.", "The distance to the next band is the least at one k-point, among the states within 0.1 eV of the edge.", "A density-of-states mass gives the effective density of states at 300 K, and can lie under the conductivity mass where a band isn't parabolic.", "Values are capped at 50 mₑ. A heavier mass is only rough, and the interpolation's noise can make it far too light.", "Coordinates of k are in the reciprocal axes of the conventional cell.", "The remaining notes are on the crystal's structure and ground state.", "In a crystal of molecules, the gap in r²SCAN+rVV10 was typically 35 to 45% narrower than by G₀W₀ in our tests."], "values": {"electron_mass_mₑ": 5.6, "electron_masses_by_direction_mₑ": {"along [1−1−1]": 1.9, "at 11° from [01−1]": "over 50", "at 22° from a": "over 50"}, "electron_density_of_states_mass_mₑ": 11, "effective_density_of_conduction_states_at_300_K_per_cm3": 9.6e+20, "conduction_bottom_at": "near k = (0.42, 0.61, 0.28)", "distance_to_the_next_conduction_band_eV": 0.0, "hole_mass_mₑ": 19, "hole_masses_by_direction_mₑ": {"at 4° from c": 8.2, "at 6° from the normal to the bc plane": 37, "at 9° from b": "over 50"}, "hole_density_of_states_mass_mₑ": 12, "effective_density_of_valence_states_at_300_K_per_cm3": 1e+21, "valence_top_at": "near k = (0.24, −0.22, 0)", "distance_to_the_next_valence_band_eV": 0.02}, "structure": {"cell": {"a": 7.393, "b": 9.117, "c": 9.792, "alpha": 84.71, "beta": 88.84, "gamma": 79.14}, "sites": [["C", "2i", 0.0326, 0.485, 0.2881], ["C", "2i", 0.0304, 0.6695, 0.0895], ["C", "2i", 0.0586, 0.1988, 0.0044], ["C", "2i", 0.0591, 0.3954, 0.7991], ["C", "2i", 0.1549, 0.053, 0.3581], ["C", "2i", 0.1807, 0.9069, 0.3215], ["C", "2i", 0.2169, 0.4272, 0.2648], ["C", "2i", 0.2145, 0.6067, 0.0682], ["C", "2i", 0.2156, 0.0699, 0.4872], ["C", "2i", 0.2601, 0.7842, 0.4118], ["C", "2i", 0.2827, 0.1685, 0.6709], ["C", "2i", 0.3071, 0.4879, 0.154], ["C", "2i", 0.2963, 0.9498, 0.5792], ["C", "2i", 0.3182, 0.8033, 0.5416], ["C", "2i", 0.3375, 0.017, 0.6984], ["H", "2i", 0.0409, 0.5605, 0.6262], ["H", "2i", 0.0459, 0.8406, 0.9291], ["H", "2i", 0.0922, 0.1484, 0.2902], ["H", "2i", 0.128, 0.1058, 0.9484], ["H", "2i", 0.1636, 0.2286, 0.0676], ["H", "2i", 0.1398, 0.8873, 0.2201], ["H", "2i", 0.2898, 0.3372, 0.334], ["H", "2i", 0.2871, 0.6552, 0.9836], ["H", "2i", 0.2783, 0.6722, 0.379], ["H", "2i", 0.378, 0.7075, 0.6108], ["H", "2i", 0.4513, 0.4445, 0.1356], ["O", "2i", 0.2071, 0.2031, 0.5426], ["O", "2i", 0.352, 0.4357, 0.6617], ["O", "2i", 0.3966, 0.273, 0.8821], ["S", "2i", 0.2921, 0.3264, 0.759], ["Br", "2i", 0.4445, 0.9092, 0.8562]], "relaxed_in": "r²SCAN+rVV10", "starting_structure": "a measured one from the Crystallography Open Database"}, "ground_state": {"method": "r²SCAN+rVV10", "program": "dft", "energy_above_hull_meV_per_atom": 270, "magnetic_order": "none"}, "notes_on_the_results": {"notes": ["The conduction band comes within 0.02 eV of its bottom at a point near k = (0.24, −0.22, 0) too.", "Electrons, whose edge lies at a point near k = (0.42, 0.61, 0.28): 1.95 mₑ along [1−1−1], 67 at 11° from [01−1] and 110 at 22° from a, with a harmonic mean of 5.59. Their band comes within 0.02 eV of that edge at a point near k = (0.24, −0.22, 0), where the gap counts as direct. Their density-of-states mass, with all bands and valleys, is 11.3 mₑ. At the edge's own wavevector, the next band lies 0.22 eV higher. Among the states within 0.1 eV of the edge, that vertical distance falls to zero.", "Holes, whose edge lies at a point near k = (0.24, −0.22, 0): 8.22 mₑ at 4° from c, 37.2 at 6° from the normal to the bc plane and 100 at 9° from b, with a harmonic mean of 18.9. Their density-of-states mass, with all bands and valleys, is 11.7 mₑ. At the edge's own wavevector, the next band lies 0.20 eV lower. Among the states within 0.1 eV of the edge, that vertical distance falls to about 0.02 eV.", "The remaining notes are on the crystal's structure and ground state.", "Its volume ends 6% smaller than in the measured structure from which it began. The calculation leaves out thermal and zero-point expansion."], "on_the_method": {"known_error": "We have no test on crystals of molecules or on bands as narrow as its electrons' and holes', whose masses depend strongly on the functional, and whose real carriers often hop as small polarons."}}, "run_times": {"this_property": ["r²SCAN+rVV10 single point with band energies, 6 runs (62 atoms, 18 k-points): from 12 s (bands at 2 k-points) to 2.0 min (bands at 320 k-points) on 16 vCPUs, summing to 5.6 min.", "BoltzTraP2, band interpolation and Boltzmann transport (62 atoms, 5 bands, 581 irreducible k-points): 6 s on 4 vCPUs (AMD EPYC).", "Together these used 90 vCPU-minutes."]}}